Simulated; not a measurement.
{"material": "HfO2 with Ba on 3.12% of the cation sites and compensating vacancies on 1.56% of the O sites, as a (111) film at -2% biaxial strain", "series": ["Fluorite oxides with 1 Ba on cation sites and 1 anion vacancy, in a cell of 32 formula units, as a (111) film at -2% strain: the host changes", "HfO2 with 1 X on cation sites and 1 anion vacancy, in a cell of 32 formula units, as a (111) film at -2% strain: the element X changes", "HfO2 with 1 Ba on cation sites and 1 anion vacancy, in a cell of 32 formula units, as a (111) film: the strain changes", "HfO2 with n Ba on cation sites and n anion vacancies, in a cell of 32 formula units, as a (111) film at -2% strain: the number n changes"], "method": "Plane-wave PAW DFT in our DFT code, with static nuclei, in a neutral periodic cell of 32 formula units, Hf31BaO63. Structures were searched with the learned potential PET-MAD, which also proposed the steps, and relaxed on r²SCAN+rVV10's forces at the k-point (¼, ¼, ¼). Values in r²SCAN, PBEsol and LDA are each relaxed again in that functional, on its own lattice, and HSE06's are single points on the r²SCAN+rVV10 structures. Energies, gaps and charges are taken on four k-points that include Γ, after a search for lower electronic states, which also tries spin in the main method, and in the others if the gap is narrow. A gap is between the last filled and the first empty level there, a defect's included. The smooth cutoff is centred at 570 eV, or 510 eV in HSE06. The film is a bulk cell with no surfaces, whose plane is held at this strain from the same composition's stress-free polar phase (positive is tensile). It can stretch and shear out of that plane. The polar phase's long axis is a, its polar and spacer layers alternate along b, and its polar axis is c. Space groups are those of the pure oxides. The starting state was tested for a plateau by relaxing its atoms further, towards 0.001 eV/Å, and then its cell if they moved, and any fall of over 0.5 meV per formula unit was kept. The reversed states and any minimum on a route weren't tested so. The cations are in one fixed quasi-random arrangement. Coordinations are Hoppe's effective ones, with their weighted bond lengths. The dopants' and vacancies' sites aren't searched again in the reversed state, so it can differ in energy. Uniform reversal is a climbing elastic band on which the rows of anions along c are held in step, as is the ions' net shift along a and b. The atoms are otherwise free. A barrier is its top over the starting state. That top wasn't tested for a second unstable direction, so a lower way may lie beside it. The polarisation is half the charge that a reversal moves along c, by Berry phases. Those phases, and the images' and the reversed state's energies, are at (¼, ¼, ¼). The steepest slope is the field along c at which the band's own path would run downhill throughout. Nothing is relaxed in a field, so it only estimates the intrinsic coercive field. Real films switch by nuclei and moving walls, at lower fields. The free path holds no atoms, and its barrier depends on the cell's size. It was searched with PET-MAD, on which its way between the saddles rests. The other methods have only the saddle that is highest in the main one.", "known_errors": ["The checks against measurements give mean differences, for r²SCAN+rVV10 unless another method is named. Our marks were set beforehand. A value's is in brackets, and changes between compositions or stresses have to be within 50% of their size, with 80% going the right way.", "The polarisation by the tetragonal route, against spontaneous ones inferred from Y-doped HfO2 films: 12% off on 3 values (mark 20%). This met our marks.", "That polarisation, against √3 times the remanent one of (111) HfO2 films with Ce, Y or Zr: 2.1 times as large on 5 values (mark 20%); the changes are 46% off; 2 of 2 go the right way. This missed our marks. A remanent value counts only the part of a film that is polar and switches.", "The steepest slope of a uniform reversal's energy against its polarisation, on the route where it's least, against the coercive fields along c of (111) HfO2 films with Ce, Y or Zr: 7.7 times as large on 5 values (mark 50%). This missed our marks. Films switch by nuclei and moving walls.", "Barriers have no measured values. Other dopants weren't checked, nor the effects of vacancies or strain.", "VASP's r²SCAN+rVV10 differs by 4% on 22 barriers (of 74 meV per formula unit on average).", "In undoped crystals, on 24 barriers (of 106 meV per formula unit on average), the differences from the RPA are 5% for r²SCAN+rVV10, 7% for r²SCAN, 5% for PBEsol, 9% for LDA and 12% for HSE06.", "The free path is searched twice, the second time harder, and the lower sound one is kept. ", "Our DFT code warns that the Berry phases' mesh is coarse, but 2×2×4 k-points changed 15 polarisations by 0.3% at most.", "Another quasi-random arrangement of the dopants changed 48 uniform barriers by 11% on average, and 37 meV per formula unit at most."], "starting_state": {"r²SCAN+rVV10": {"a_b_c_A": [5.207, 4.982, 5.031], "angles_deg": [88.6, 88.7, 88.6], "volume_per_cation_site_A3": 32.6, "by_element": {"Ba": {"coordination": 6.9, "bond_A": 2.572, "bader_charge_e": 1.52}, "Hf": {"coordination": 6.7, "bond_A": 2.115, "bader_charge_e": 2.72}, "O": {"coordination": 3.3, "bond_A": 2.115, "bader_charge_e": -1.36}}, "mean_anion_shifts_from_fluorite_A": {"tetragonal_along_a": 0.348, "polar_along_c": 0.305, "antipolar_along_c": 0.305}, "mean_stress_in_the_plane_GPa": -8.7}, "gap_eV": {"r²SCAN+rVV10": 4.44, "HSE06": 5.53}}, "uniform_reversal": {"by the tetragonal structure": {"motion": "The threefold oxygens go back through their fluorite sites, and the same layers end polar.", "barrier_meV_per_formula_unit": {"r²SCAN+rVV10": 85.7, "r²SCAN": 78.1, "PBEsol": 76.1, "LDA": 84.6, "HSE06": 69.8}, "polarisation_uC_per_cm2": {"r²SCAN+rVV10": 52.5, "r²SCAN": 50.5, "PBEsol": 53.0, "LDA": 56.0}, "steepest_slope_as_a_field_there_and_back_MV_per_cm": {"r²SCAN+rVV10": [19.2, 10.0], "r²SCAN": [28.6, 11.7], "PBEsol": [21.7, 11.2], "LDA": [14.0, 9.3]}, "reversed_state's_energy_meV_per_formula_unit": {"r²SCAN+rVV10": 75.2, "r²SCAN": 69.9, "PBEsol": 65.4, "LDA": 70.6}, "r²SCAN+rVV10": {"tetragonal_minimum": "none, so the band may pass by other structures", "polarisation_normal_to_the_film_uC_per_cm2": 31.3, "anions'_mean_travel_against_the_cations_A": 0.555, "effective_charge_of_an_anion_over_that_travel_e": -1.96, "images": {"charge_switched_uC_per_cm2": [0.0, 6.2, 14.0, 23.9, 34.9, 46.0, 54.1, 57.9, 65.5, 78.0, 89.8, 97.7, 105.1], "energy_meV_per_formula_unit": [0.0, 7.3, 27.7, 47.4, 53.9, 51.4, 36.6, 47.5, 65.0, 78.9, 85.8, 80.8, 75.2], "largest_force_left_eV_per_A": 0.06}}, "top": {"r²SCAN+rVV10": {"a_b_c_A": [5.212, 5.024, 5.064], "angles_deg": [87.7, 88.2, 88.1], "volume_per_cation_site_A3": 33.1, "by_element": {"Ba": {"coordination": 6.7, "bond_A": 2.503, "bader_charge_e": 1.52}, "Hf": {"coordination": 6.4, "bond_A": 2.109, "bader_charge_e": 2.72}, "O": {"coordination": 3.2, "bond_A": 2.111, "bader_charge_e": -1.36}}, "mean_anion_shifts_from_fluorite_A": {"tetragonal_along_a": 0.317, "polar_along_c": -0.166, "antipolar_along_c": -0.154}, "mean_stress_in_the_plane_GPa": -8.6}, "gap_eV": {"r²SCAN+rVV10": 4.13, "HSE06": 5.24}}}, "with the layers changing roles": {"motion": "The spacer layers turn polar as the polar ones turn into spacers. Halfway is the Pbcn structure, or the tetragonal one where the antipolar shift vanishes.", "barrier_meV_per_formula_unit": {"r²SCAN+rVV10": 72.7, "r²SCAN": 61.0, "PBEsol": 63.2, "LDA": 71.2, "HSE06": 51.2}, "HSE06_along_the_band": {"about": "The r²SCAN+rVV10 top is image 14, where the start is 0. HSE06 was run on each inner image whose r²SCAN+rVV10 energy over the start is positive and exceeds 80% of HSE06's at that top, and its highest counts as its top. Its own path wasn't relaxed.", "energy_by_image_meV_per_formula_unit": {"4": 31.8, "5": 34.4, "6": 32.9, "7": 29.1, "8": 19.7, "9": 9.9, "10": 9.9, "11": 19.0, "12": 32.5, "13": 43.8, "14": 50.5, "15": 51.2, "16": 48.0, "17": 43.1, "18": 39.4, "the band's end": 40.1}}, "polarisation_uC_per_cm2": {"r²SCAN+rVV10": 52.6, "r²SCAN": 50.2, "PBEsol": 52.3, "LDA": 54.9}, "steepest_slope_as_a_field_there_and_back_MV_per_cm": {"r²SCAN+rVV10": [14.0, 8.4], "r²SCAN": [17.8, 10.4], "PBEsol": [14.4, 9.2], "LDA": [13.5, 7.8]}, "reversed_state's_energy_meV_per_formula_unit": {"r²SCAN+rVV10": 45.6, "r²SCAN": 40.6, "PBEsol": 40.9, "LDA": 46.8}, "antipolar_shift_near_halfway_A": {"r²SCAN+rVV10": 0.05, "r²SCAN": 0.06, "PBEsol": 0.05, "LDA": 0.04}, "r²SCAN+rVV10": {"polarisation_normal_to_the_film_uC_per_cm2": 31.3, "anions'_mean_travel_against_the_cations_A": 0.558, "effective_charge_of_an_anion_over_that_travel_e": -1.95, "images": {"charge_switched_uC_per_cm2": [0.0, 5.6, 11.5, 17.8, 24.5, 31.6, 39.1, 45.3, 51.1, 55.3, 59.2, 60.8, 65.5, 71.0, 77.4, 82.1, 87.9, 93.8, 99.6, 105.2], "energy_meV_per_formula_unit": [0.0, 5.9, 20.1, 36.3, 48.4, 54.6, 56.4, 55.1, 48.5, 41.3, 41.2, 47.6, 58.6, 68.2, 72.8, 71.5, 65.4, 56.9, 49.2, 45.6], "largest_force_left_eV_per_A": 0.08}}, "top": {"r²SCAN+rVV10": {"a_b_c_A": [5.278, 5.035, 5.084], "angles_deg": [87.4, 87.3, 87.3], "volume_per_cation_site_A3": 33.67, "by_element": {"Ba": {"coordination": 6.6, "bond_A": 2.547, "bader_charge_e": 1.53}, "Hf": {"coordination": 6.1, "bond_A": 2.102, "bader_charge_e": 2.72}, "O": {"coordination": 3.1, "bond_A": 2.105, "bader_charge_e": -1.36}}, "mean_anion_shifts_from_fluorite_A": {"tetragonal_along_a": 0.334, "polar_along_c": -0.098, "antipolar_along_c": 0.145}, "mean_stress_in_the_plane_GPa": -4.7}, "gap_eV": {"r²SCAN+rVV10": 4.62, "HSE06": 5.72}}}, "across the cation planes": {"motion": "The threefold oxygens go on through a plane of cations, by the Pbcm structure. That moves charge the opposite way to the other two routes.", "barrier_meV_per_formula_unit": {"r²SCAN+rVV10": 138.5, "r²SCAN": 150.6, "PBEsol": 138.3, "LDA": 134.9, "HSE06": 159.1}, "polarisation_uC_per_cm2": {"r²SCAN+rVV10": 62.5, "r²SCAN": 64.1, "PBEsol": 62.8, "LDA": 62.2}, "steepest_slope_as_a_field_there_and_back_MV_per_cm": {"r²SCAN+rVV10": [18.1, 21.3], "r²SCAN": [18.7, 21.6], "PBEsol": [18.6, 21.9], "LDA": [19.2, 23.1]}, "reversed_state's_energy_meV_per_formula_unit": {"r²SCAN+rVV10": -5.8, "r²SCAN": -5.2, "PBEsol": -5.1, "LDA": -5.9}, "r²SCAN+rVV10": {"polarisation_normal_to_the_film_uC_per_cm2": 37.2, "anions'_mean_travel_against_the_cations_A": 0.629, "effective_charge_of_an_anion_over_that_travel_e": -2.05, "images": {"charge_switched_uC_per_cm2": [0.0, 7.7, 18.6, 32.0, 47.9, 67.3, 82.8, 96.2, 107.9, 117.8, 124.9], "energy_meV_per_formula_unit": [0.0, 9.2, 41.2, 89.5, 128.0, 138.5, 126.6, 86.6, 36.9, 3.2, -5.8], "largest_force_left_eV_per_A": 0.07}}, "top": {"r²SCAN+rVV10": {"a_b_c_A": [5.207, 4.945, 5.011], "angles_deg": [89.2, 88.9, 89.0], "volume_per_cation_site_A3": 32.25, "by_element": {"Ba": {"coordination": 7.2, "bond_A": 2.603, "bader_charge_e": 1.51}, "Hf": {"coordination": 6.3, "bond_A": 2.109, "bader_charge_e": 2.71}, "O": {"coordination": 3.1, "bond_A": 2.102, "bader_charge_e": -1.36}}, "mean_anion_shifts_from_fluorite_A": {"tetragonal_along_a": 0.371, "polar_along_c": 0.639, "antipolar_along_c": 0.637}, "mean_stress_in_the_plane_GPa": -5.4}, "gap_eV": {"r²SCAN+rVV10": 4.15, "HSE06": 5.2}}}}, "easiest_uniform_route": {"r²SCAN+rVV10": "with the layers changing roles", "r²SCAN": "with the layers changing roles", "PBEsol": "with the layers changing roles", "LDA": "with the layers changing roles", "HSE06": "with the layers changing roles"}, "lowest_free_path_found": {"search": "PET-MAD relaxed 14 paths, towards 3 reversed states. The one that was kept, by its r²SCAN+rVV10 top, began as the route across the cation planes, taken by single rows of oxygen. It has 8 high summits in PET-MAD, of which r²SCAN+rVV10 refined 1.", "barrier_meV_per_formula_unit": {"r²SCAN+rVV10": 29.5, "r²SCAN": 28.7, "PBEsol": 26.7, "LDA": 29.3, "HSE06": 26.6}, "PET-MAD": {"deepest_well_on_the_way_under_both_polar_states_meV_per_formula_unit": 16}, "r²SCAN+rVV10": {"barrier_eV_per_cell": 0.94, "barrier_over_the_lowest_uniform_one": 0.41, "rows_of_oxygen_at_the_top": {"under a fifth of the way": 6, "on their way": 2, "over four fifths of the way": 0}}, "top": {"r²SCAN+rVV10": {"a_b_c_A": [5.181, 5.009, 5.083], "angles_deg": [87.7, 88.4, 88.6], "volume_per_cation_site_A3": 32.93, "by_element": {"Ba": {"coordination": 6.9, "bond_A": 2.577, "bader_charge_e": 1.52}, "Hf": {"coordination": 6.6, "bond_A": 2.115, "bader_charge_e": 2.72}, "O": {"coordination": 3.3, "bond_A": 2.114, "bader_charge_e": -1.36}}, "mean_anion_shifts_from_fluorite_A": {"tetragonal_along_a": 0.335, "polar_along_c": 0.415, "antipolar_along_c": 0.419}, "mean_stress_in_the_plane_GPa": -6.1}, "gap_eV": {"r²SCAN+rVV10": 4.51, "HSE06": 5.6}}}, "changes": {"from": "HfO2 with Ba on 3.12% of the cation sites and compensating vacancies on 1.56% of the O sites, as a (111) film at 0% biaxial strain", "the barrier to uniform reversal by the tetragonal structure, in meV per formula unit": {"r²SCAN+rVV10": 7.2, "r²SCAN": 4.3, "PBEsol": 5.2, "LDA": 9.9, "HSE06": 0.8, "methods_agree_on_the_sign": "too close to tell"}, "the barrier to uniform reversal with the layers changing roles, in meV per formula unit": "Not compared, as the two cases' bands pass by different structures halfway.", "the barrier to uniform reversal across the cation planes, in meV per formula unit": {"r²SCAN+rVV10": -19.8, "r²SCAN": -19.0, "PBEsol": -19.6, "LDA": -20.1, "HSE06": -23.9, "methods_agree_on_the_sign": "yes"}, "the barrier on the lowest free path found, in meV per formula unit": {"r²SCAN+rVV10": -22.2, "r²SCAN": -21.8, "PBEsol": -20.4, "LDA": -21.3, "HSE06": -21.5, "methods_agree_on_the_sign": "yes"}, "the polarisation that reverses by the tetragonal structure, in μC/cm²": {"r²SCAN+rVV10": 3.5, "r²SCAN": 3.4, "PBEsol": 3.6, "LDA": 4.4, "methods_agree_on_the_sign": "yes"}, "the polarisation that reverses across the cation planes, in μC/cm²": {"r²SCAN+rVV10": -2.3, "r²SCAN": -2.2, "PBEsol": -2.1, "LDA": -2.3, "methods_agree_on_the_sign": "yes"}}, "r²SCAN+rVV10_structure_at_the_top_with_the_layers_changing_roles": {"cell_A": [[10.552, 0.226, 0.223], [0.256, 10.064, 0.223], [0.256, 0.226, 10.161]], "fractional_positions": {"Ba": "0.9805 0.9703 0.9908", "Hf": "0.0130 0.9952 0.5361; 0.9824 0.2422 0.2622; 0.9813 0.2637 0.7786; 0.0162 0.5008 0.0335; 0.0072 0.4820 0.5183; 0.9846 0.7615 0.2808; 0.0101 0.7235 0.7461; 0.2299 0.9989 0.2765; 0.2536 0.0135 0.7720; 0.2601 0.2572 0.0360; 0.2574 0.2569 0.5285; 0.2400 0.5036 0.2790; 0.2555 0.5052 0.7898; 0.2679 0.7620 0.0364; 0.2628 0.7613 0.5336; 0.5170 0.9970 0.0234; 0.5062 0.9905 0.5265; 0.4790 0.2451 0.2672; 0.4839 0.2513 0.7663; 0.5110 0.4980 0.0253; 0.5007 0.4873 0.5204; 0.4828 0.7538 0.2761; 0.4961 0.7420 0.7627; 0.7408 0.0105 0.2829; 0.7422 0.0265 0.7631; 0.7546 0.2637 0.0399; 0.7595 0.2691 0.5345; 0.7450 0.5046 0.2898; 0.7541 0.5223 0.7886; 0.7513 0.7450 0.0436; 0.7632 0.7690 0.5385", "O": "0.1540 0.1254 0.1373; 0.0706 0.1058 0.3764; 0.1695 0.0962 0.6034; 0.0987 0.1251 0.8454; 0.1033 0.3719 0.1604; 0.1499 0.3722 0.4050; 0.1026 0.3574 0.6472; 0.1563 0.3758 0.9073; 0.1710 0.6063 0.1219; 0.0785 0.6103 0.3775; 0.1564 0.6135 0.6391; 0.1000 0.6188 0.8861; 0.1176 0.8541 0.1634; 0.1431 0.8665 0.4092; 0.1160 0.8642 0.6551; 0.1852 0.8701 0.8928; 0.4124 0.1422 0.1210; 0.3222 0.1448 0.3693; 0.4043 0.1338 0.6330; 0.3384 0.1441 0.8823; 0.3526 0.3870 0.1519; 0.3977 0.3792 0.4033; 0.3488 0.3820 0.6529; 0.4083 0.3863 0.9001; 0.4166 0.6429 0.1321; 0.3274 0.6430 0.3792; 0.4072 0.6323 0.6288; 0.3538 0.6383 0.8828; 0.3566 0.8939 0.1499; 0.3933 0.8847 0.4047; 0.3655 0.8787 0.6508; 0.4368 0.8804 0.8969; 0.6559 0.1087 0.1281; 0.5739 0.1075 0.3748; 0.6478 0.1268 0.6186; 0.5885 0.1225 0.8740; 0.5995 0.3597 0.1514; 0.6475 0.3737 0.4072; 0.6013 0.3766 0.6555; 0.6597 0.3938 0.9090; 0.6627 0.5953 0.1320; 0.5791 0.6116 0.3785; 0.6569 0.6306 0.6423; 0.6066 0.6413 0.8961; 0.5985 0.8535 0.1446; 0.6461 0.8699 0.4074; 0.6166 0.8821 0.6617; 0.7146 0.9055 0.9208; 0.8919 0.1421 0.1360; 0.8207 0.1517 0.3797; 0.9036 0.1410 0.6325; 0.8297 0.1604 0.8731; 0.8517 0.3896 0.1557; 0.8981 0.3818 0.4035; 0.8505 0.3929 0.6564; 0.9055 0.4037 0.9050; 0.9158 0.6446 0.1315; 0.8260 0.6476 0.3851; 0.9095 0.6330 0.6217; 0.8530 0.6690 0.8759; 0.8364 0.8681 0.1735; 0.8954 0.8906 0.4158; 0.8702 0.8831 0.6745"}}, "run_times": ["tighter r²SCAN+rVV10 relaxations of the phases in our DFT code, 6 runs (95 atoms): 55 to 114 s each on 8 vCPUs (AMD EPYC, Intel Xeon).", "one route's r²SCAN+rVV10 relaxations and elastic bands in our DFT code, with starts and steps from PET-MAD, 3 runs (95 atoms): 1,295 to 3,503 s each on 8 vCPUs (AMD EPYC, Intel Xeon).", "a search for paths with PET-MAD, and its r²SCAN+rVV10 saddles in our DFT code, 2 runs (95 atoms): 1,165 to 1,936 s each on 16 vCPUs (AMD EPYC, Intel Xeon).", "r²SCAN+rVV10 single points in our DFT code, with a search for lower electronic states and Bader charges (95 atoms): 5,076 s on 8 vCPUs (Intel Xeon).", "the phases, bands and saddle relaxed again in r²SCAN, in our DFT code, with steps from PET-MAD (95 atoms): 4,438 s on 8 vCPUs (Intel Xeon).", "tighter r²SCAN relaxations of the phases in our DFT code (95 atoms): 370 s on 8 vCPUs (Intel Xeon).", "r²SCAN single points in our DFT code, with a search for lower electronic states (95 atoms): 854 s on 8 vCPUs (AMD EPYC).", "the phases, bands and saddle relaxed again in PBEsol, in our DFT code, with steps from PET-MAD (95 atoms): 4,114 s on 8 vCPUs (Intel Xeon).", "tighter PBEsol relaxations of the phases in our DFT code (95 atoms): 348 s on 8 vCPUs (Intel Xeon).", "PBEsol single points in our DFT code, with a search for lower electronic states (95 atoms): 199 s on 8 vCPUs (AMD EPYC).", "the phases, bands and saddle relaxed again in LDA, in our DFT code, with steps from PET-MAD (95 atoms): 1,779 s on 8 vCPUs (AMD EPYC).", "tighter LDA relaxations of the phases in our DFT code (95 atoms): 283 s on 8 vCPUs (AMD EPYC).", "LDA single points in our DFT code, with a search for lower electronic states (95 atoms): 138 s on 8 vCPUs (AMD EPYC).", "HSE06 single points in our DFT code, with a search for lower electronic states (95 atoms): 2,654 s on 16 vCPUs (AMD EPYC).", "r²SCAN+rVV10 single points in our DFT code, with a search for lower electronic states and Berry phases (95 atoms): 2,277 s on 8 vCPUs (AMD EPYC).", "r²SCAN single points in our DFT code, with a search for lower electronic states and Berry phases (95 atoms): 3,982 s on 8 vCPUs (Intel Xeon).", "PBEsol single points in our DFT code, with a search for lower electronic states and Berry phases (95 atoms): 672 s on 8 vCPUs (AMD EPYC).", "LDA single points in our DFT code, with a search for lower electronic states and Berry phases (95 atoms): 1,103 s on 8 vCPUs (Intel Xeon).", "HSE06 single points in our DFT code, with a search for lower electronic states, 3 runs (95 atoms): 13 to 124 s each on one H100."]}